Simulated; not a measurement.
{"formula": "MoSeS", "space_group": "P-6m2", "property": "lattice thermal conductivity", "of": {"temperature_K": 300}, "method": {"name": "the phonons' Boltzmann equation with three-phonon, four-phonon and isotope scattering, and wave-like tunnelling between branches, on forces from r²SCAN+rVV10", "program": "The DFT code, phono3py 4.13 and FourPhonon 1.3, with our own scripts for the force constants", "known_error": "In our test of r²SCAN+rVV10 near 300 K on 14 crystals of layers or chains, and none of molecules, it was typically a factor of 1.4 from the measured value, and mostly too high."}, "notes": ["Se and S are ordered here on sites with like surroundings, over which a real sample may mix them at random. The conductivity is the ordered model's. Scattering by disorder is left out, so the disordered alloy's may be several times lower, above all where it mixes unlike masses.", "The conductivity is a mean over directions, for the perfect lattice as it is at 0 K, whether or not that survives to this temperature.", "The force constants were fitted to the forces in 124 randomly displaced supercells, with Born charges found by perturbation theory with r²SCAN.", "Across weak bonds the value is the least sure: in three layered crystals, other random supercells moved it by 11 to 24%, and the ratio of the best direction to the worst by up to 37%.", "The strongest bonds set the cubic forces' share, which says little of a loosely held atom.", "The carriers' medians are weighted by the heat that each mode carries, and that of the free path needn't be the product of the other two. These medians follow whichever modes still carry the heat, so more scattering can raise them.", "The carriers' speed along a direction is only its part that way, and the figures that name no direction are of the mean.", "Branches are counted from the lowest at each wavevector.", "The phonons' mesh has 2,205 wavevectors, and a listed mode's share of the heat is that of all its equivalent wavevectors together. The modes nearest Γ also stand for the longer waves that the mesh misses, so their shares, and those of the lowest frequencies, depend on the mesh.", "The grains' walls are taken to scatter every phonon. The values by axis within one grain have the bulk crystal's tunnelling.", "An element's sites are numbered in the order in which the structure lists them.", "Wavevectors q are in the reciprocal axes of the conventional cell."], "caution": "The crystal's structure or ground state is in some doubt; see the notes after the results.", "values": {"conductivity_W_per_m_K": 46, "conductivity_by_axis_W_per_m_K": {"a": 69, "b": 69, "c": 1.4}, "isotopically_pure_conductivity_W_per_m_K": 53, "conductivity_in_100_nm_grains_W_per_m_K": 20, "conductivity_by_axis_within_one_100_nm_grain_W_per_m_K": {"a": 29, "b": 29, "c": 0.44}, "frequency_below_which_heat_is_carried_in_100_nm_grains_cm-1": {"50%": 108, "90%": 167}, "percent_of_heat_by_the_lowest_three_branches_in_100_nm_grains": 47, "lattice_thermal_diffusivity_mm2_per_s": 25, "isochoric_heat_capacity_MJ_per_m3_K": 1.89, "heat_carriers": {"median_free_path_nm": 150, "median_speed_km_per_s": 3.3, "median_lifetime_ps": 32, "percent_of_heat_capacity_that_carries_half_the_heat": 4.0}, "heat_carriers_along_the_best_direction": {"median_speed_km_per_s": 2.9, "median_lifetime_ps": 32, "percent_of_heat_capacity_that_carries_half_the_heat": 2.6}, "heat_carriers_along_the_worst_direction": {"median_speed_km_per_s": 1.5, "median_lifetime_ps": 88, "percent_of_heat_capacity_that_carries_half_the_heat": 0.06}, "frequency_below_which_heat_is_carried_cm-1": {"50%": 87, "90%": 151}, "percent_of_heat_by_frequency_cm-1": {"0 to 40": 17, "40 to 60": 13, "60 to 80": 15, "80 to 100": 15, "100 to 120": 12, "120 to 140": 13, "140 to 160": 8, "160 to 180": 3, "over 180": 4}, "percent_of_heat_by_branch": {"1": 14, "2": 14, "3": 20, "4": 16, "5": 14, "6": 17, "7 to 18": 3}, "modes_that_carry_the_most_heat": [{"branch": 3, "at": "q = (1/21, 0, 1/5)", "equivalent_wavevectors": 12, "frequency_cm-1": 34, "speed_km_per_s": 5.2, "lifetime_ps": 190, "percent_of_heat": 3.4}, {"branch": 3, "at": "q = (1/21, 0, 0)", "equivalent_wavevectors": 6, "frequency_cm-1": 33, "speed_km_per_s": 5.5, "lifetime_ps": 220, "percent_of_heat": 2.6}, {"branch": 2, "at": "q = (1/21, 0, 1/5)", "equivalent_wavevectors": 12, "frequency_cm-1": 22, "speed_km_per_s": 3.3, "lifetime_ps": 150, "percent_of_heat": 1.1}, {"branch": 6, "at": "q = (2/21, 1/21, 2/5)", "equivalent_wavevectors": 24, "frequency_cm-1": 97, "speed_km_per_s": 5.6, "lifetime_ps": 34, "percent_of_heat": 1.1}, {"branch": 6, "at": "q = (2/21, 1/21, 1/5)", "equivalent_wavevectors": 24, "frequency_cm-1": 97, "speed_km_per_s": 5.5, "lifetime_ps": 33, "percent_of_heat": 1.1}, {"branch": 4, "at": "q = (1/21, 0, 2/5)", "equivalent_wavevectors": 12, "frequency_cm-1": 34, "speed_km_per_s": 3.9, "lifetime_ps": 120, "percent_of_heat": 1.1}, {"branch": 2, "at": "q = (1/21, 0, 0)", "equivalent_wavevectors": 6, "frequency_cm-1": 20, "speed_km_per_s": 3.5, "lifetime_ps": 240, "percent_of_heat": 1.1}, {"branch": 6, "at": "q = (1/21, 1/21, 2/5)", "equivalent_wavevectors": 12, "frequency_cm-1": 67, "speed_km_per_s": 5.8, "lifetime_ps": 50, "percent_of_heat": 1.0}], "heat_capacity_weighted_anharmonic_linewidth_percent_of_frequency": 0.25, "cubic_forces_at_classical_thermal_displacements_percent_of_harmonic": 12, "four_phonon_percent_of_heat_carrying_phonons_scattering": 2, "tunnelling_percent_of_conductivity": 0}, "structure": {"cell": {"a": 3.237, "c": 12.767}, "sites": [["Mo", "1a", 0, 0, 0], ["Mo", "1d", "1/3", "2/3", 0.5], ["Se", "2g", 0, 0, 0.3683], ["S", "2h", "1/3", "2/3", 0.1203]], "relaxed_in": "r²SCAN+rVV10", "starting_structure": "a calculated one from the Materials Project"}, "ground_state": {"method": "r²SCAN+rVV10", "program": "dft", "energy_above_hull_meV_per_atom": 13, "magnetic_order": "none"}, "notes_on_the_results": {"notes": ["The conductivity would be 3% higher without four-phonon scattering, and 19% lower in the relaxation-time approximation.", "Our own correction for the longest sound waves, which phono3py's mesh samples poorly, gives 4% of the conductivity.", "By the fitted force constants, the lowest optical mode at Γ is 28 cm⁻¹, moving the atoms mostly perpendicular to c, with 52% of its kinetic energy on Mo (37% on Mo1 and 15% on Mo2), 24% on S and 24% on Se; and the lowest mode of the waves that double the cell, at A, is 17 cm⁻¹, moving the atoms mostly perpendicular to c, with 62% of its kinetic energy on Se and 38% on Mo (38% on Mo2). Under 40 cm⁻¹ the fit can be off by tens of cm⁻¹, and can hide a weak instability.", "A separate calculation of its harmonic spectrum, by frozen waves, found no imaginary mode at its own wavevectors.", "The remaining notes are on the crystal's structure and ground state.", "The crystal's relaxation moved far from the starting structure.", "The crystal's relaxation began in space group Amm2 with 6 atoms in the primitive cell, and ended within 0.03 Å of the higher symmetry of space group P-6m2.", "At its size, the gap in r²SCAN+rVV10 is typically 20 to 40% too narrow, by our tests, and can be under half the real one."]}, "run_times": {"this_property": ["Drawing of randomly displaced supercells: 1 s on 4 vCPUs (AMD EPYC).", "r²SCAN+rVV10 single point, 94 runs: from 8 s (24 atoms, 18 k-points) to 20 s (30 atoms, 20 k-points) on 16 vCPUs (AMD EPYC), summing to 19 min.", "r²SCAN+rVV10 single point, 34 runs: from 14 s (18 atoms, 20 k-points) to 28 s (24 atoms, 15 k-points) on 4 vCPUs (AMD EPYC), summing to 10 min.", "r²SCAN DFPT permittivity and Born charges with their ground state (6 atoms, 200 k-points, further k-points of its own for the field's response): 27 s on 16 vCPUs (AMD EPYC).", "phono3py and FourPhonon, phonon Boltzmann transport with three-phonon scattering and randomly sampled four-phonon processes, after a fit of force constants to given forces (6 atoms, 2,205 three-phonon q-points): 4.3 min on 16 vCPUs (Intel Xeon).", "Together these used 7.0 vCPU-hours."]}}